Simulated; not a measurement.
{"formula": "CH2CoO3", "space_group": "R-3", "property": "magnetic ordering temperature, exchange couplings and magnons", "method": {"name": "r²SCAN+U+rVV10 (U = 2.3 eV on Co) fit to collinear orders' energies, with a classical Monte Carlo", "program": "The DFT code and UppASD 6.0.2", "known_error": "On oxides and fluorides with a U it was mostly too low, and came within a quarter of the measured ordering temperature for 7 of 9 in our first test but only 1 of 11 in a second, where it gave 0.1 to 2 times the measured one, and it was far too high for a ferromagnetic iodide."}, "notes": ["These values belong to the calculated collinear order, which may well not be the real one, and another order would have others.", "The couplings are from the energies of collinear orders, with the relaxed crystal held. 14 runs were made, in cells of up to 84 atoms. The k-meshes have 12 to 27 points.", "The model leaves out anisotropy, which can hold a collinear order against a small gain.", "The Curie–Weiss temperature is much rougher than an ordering temperature, and can have the wrong sign where couplings compete.", "A coupling's neighbours are the number of such pairs that an atom of its first site has, on average.", "With the same couplings, quantum spins S would have mean-field and Curie–Weiss temperatures (S + 1)/S times as large as these classical ones.", "With a U the couplings and magnons may still be too strong. Classical spins order too low, which can hide that in the temperature.", "The remaining notes are on the crystal's structure and ground state.", "In our tests on oxides, the gap in r²SCAN with a U missed measured ones by 0.5 eV on average, and was about as often too wide as too narrow.", "r²SCAN+U+rVV10 can choose the wrong magnetic order, or give one to a crystal that really has none."], "caution": "Some of these results are doubtful; see the notes after them.", "structure": {"cell": {"a": 11.57, "c": 11.535}, "sites": [["Co", "18f", 0.0579, 0.2121, 0.4127], ["H", "18f", 0.0763, 0.8775, 0.8359], ["H", "18f", 0.0643, 0.2518, 0.6401], ["C", "18f", 0.0045, 0.2276, 0.1589], ["O", "18f", 0.0007, 0.298, 0.0787], ["O", "18f", 0.0484, 0.1761, 0.5924], ["O", "18f", 0.0673, 0.4946, 0.903]], "relaxed_in": "r²SCAN+U+rVV10 (U = 2.3 eV on Co)", "starting_structure": "a measured one from the Crystallography Open Database"}, "values": {"curie_temperature_K": null, "mean_field_temperature_K": null, "curie_weiss_temperature_K": -54, "model_keeps_the_order": false, "magnon_bandwidth_meV": null, "mean_spins_with_what_they_induce_μB": {"Co": 3.0}, "chief_couplings": [{"pair": "Co–Co", "distance_Å": 2.98, "neighbours": 2, "spins": "67% opposed", "J_meV": 0.22}, {"pair": "Co–Co", "distance_Å": 3.24, "neighbours": 1, "spins": "parallel", "J_meV": 1.05}, {"pair": "Co–Co", "distance_Å": 3.81, "neighbours": 2, "spins": "67% opposed", "J_meV": -7.83}, {"pair": "Co–Co", "distance_Å": 4.83, "neighbours": 1, "spins": "parallel", "J_meV": -0.04}, {"pair": "Co–Co", "distance_Å": 4.99, "neighbours": 2, "spins": "67% opposed", "J_meV": 0.07}]}, "ground_state": {"method": "r²SCAN+U+rVV10", "program": "dft", "energy_above_hull_meV_per_atom": 87, "magnetic_order": "ferrimagnetic", "kind_of_order_is_decided_in_this_method": false}, "notes_on_the_results": {"notes": ["They are fitted to E = −Σ J e·e over pairs of unit vectors, so a positive J favours parallel spins. There are 7 couplings, out to 6.1 Å, which take in those of longer bonds. Of the couplings, 2 are too small to tell from none, and taken as none. The fit misses the energies by 0.02 meV per spin, where those energies span 12 meV per spin.", "All of one atom's couplings add up to: Co +6.03 meV. In such a sum each counts as positive where it favours this order. In the model, parallel spins lie 10 meV per spin above this order, with the structure held.", "Cooled in UppASD, the model ends in a spiral or canted state, 1.6 meV per spin below this order. That gain is 34.5% of the cooled state's energy. In that state the Co–Co pairs at 3.81 Å that are parallel in this order have a mean cosine of −0.50, and the Co–Co pairs at 3.81 Å that are opposed in this order have a mean cosine of −0.50.", "In a classical Monte Carlo (UppASD) the cooled state orders at 2.9 K, against 36 K in mean field. Since that state isn't the collinear order that was calculated, neither of its temperatures is given as a value. Many other orders have almost the same energy, and the order in which the simulated sample began may only be frozen in, so the Monte Carlo's figure is an upper bound. In a ferrimagnet the Curie–Weiss temperature describes only the susceptibility far above the transition, and says little about the transition itself.", "The remaining notes are on the crystal's structure and ground state.", "The lowest calculated mixture of competing phases rests on the fitted energy of Co, with which that metal's compounds are usually off by 0.1 eV for each of its atoms, and seldom by over 0.3. Alloys and other metal-rich compounds of Co are left out in r²SCAN+U+rVV10, and one of them might lower the mixture.", "The magnetic order is undecided, since the lowest states are too close to rank with confidence."]}, "run_times": {"this_property": ["r²SCAN+U+rVV10 single point, 14 runs (spin-polarised): from 19 s (42 atoms, 3×3×3 k-mesh) to 43 s (84 atoms, 12 k-points) on 16 vCPUs, summing to 6.8 min.", "UppASD, classical Heisenberg Monte Carlo temperature scan with the model's ground state (6 spins and 24 couplings per cell, supercells of some thousands of spins): 30 s on 16 vCPUs (Intel Xeon).", "Together these used 1.9 vCPU-hours."]}}